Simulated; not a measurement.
{"formula": "C11H13BrO", "space_group": "P2_1", "property": "band gap", "method": {"name": "HSE06, without phonons or spin–orbit coupling, but for the values that name the coupling", "program": "dft", "known_error": "In our tests on crystals of molecules or rare-gas atoms, HSE06's gap was 2 to 4.6 eV narrower than our G₀W₀'s and 3.8 narrower than one measured band gap, though 0.3 above one edge of absorption."}, "notes": ["HSE06's band edges were sought on its k-mesh, at points where the ground state's bands lie at or near their edges, and where its own levels pointed to a narrower gap. So a place that symmetry doesn't fix is usually taken from those bands, and is only rough.", "Coordinates of k are in the reciprocal axes of the conventional cell."], "structure": {"cell": {"a": 9.036, "b": 5.007, "c": 11.499, "beta": 106.26}, "sites": [["C", "2a", 0.0321, 0, 0.2568], ["C", "2a", 0.0385, 0.1307, 0.1515], ["C", "2a", 0.0865, 0.5823, 0.6802], ["C", "2a", 0.1338, 0.7897, 0.3004], ["C", "2a", 0.1407, 0.0511, 0.0876], ["C", "2a", 0.217, 0.3754, 0.7008], ["C", "2a", 0.2365, 0.8354, 0.1308], ["C", "2a", 0.2364, 0.7062, 0.2375], ["C", "2a", 0.3445, 0.4568, 0.6479], ["C", "2a", 0.3678, 0.3332, 0.5518], ["C", "2a", 0.4429, 0.6851, 0.7085], ["H", "2a", 0.0059, 0.45, 0.5131], ["H", "2a", 0.037, 0.7991, 0.8812], ["H", "2a", 0.1347, 0.7747, 0.7174], ["H", "2a", 0.1352, 0.6891, 0.3844], ["H", "2a", 0.1455, 0.1575, 0.0066], ["H", "2a", 0.1661, 0.1865, 0.6611], ["H", "2a", 0.2632, 0.3447, 0.7987], ["H", "2a", 0.2939, 0.1713, 0.5067], ["H", "2a", 0.3146, 0.5425, 0.2711], ["H", "2a", 0.3804, 0.8748, 0.6918], ["H", "2a", 0.4617, 0.3925, 0.5157], ["H", "2a", 0.4813, 0.6587, 0.8068], ["H", "2a", 0.4557, 0.2039, 0.3246], ["O", "2a", 0.0193, 0.6246, 0.5536], ["Br", "2a", 0.3717, 0.7098, 0.042]], "relaxed_in": "r²SCAN+rVV10", "starting_structure": "a measured one from the Crystallography Open Database"}, "values": {"band_gap_eV": 4.88, "gap_type": "indirect", "valence_top_at": "near k = (0, 0.44, 0.39)", "conduction_bottom_at": "zone-boundary point k = (0, 0, 0.5)", "least_direct_gap_eV": 5.03, "least_direct_gap_at": "zone-boundary point k = (0, 0, 0.5)", "band_gap_with_spin_orbit_eV": 4.88}, "ground_state": {"method": "r²SCAN+rVV10", "program": "dft", "energy_above_hull_meV_per_atom": 168, "band_gap_eV": 4.04, "magnetic_order": "none"}, "notes_on_the_results": {"notes": ["Spin–orbit coupling doesn't change the gap in r²SCAN on this structure, and so is taken not to change HSE06's.", "The remaining notes are on the crystal's structure and ground state.", "Its volume ends 6% smaller than in the measured structure from which it began. The calculation leaves out thermal and zero-point expansion."]}, "run_times": {"this_property": ["HSE06 single point with band energies (52 atoms, 12 k-points, bands at 9 k-points): 94 s on 16 vCPUs (Intel Xeon).", "r²SCAN single point (52 atoms, 18 k-points): 34 s on 4 vCPUs (Intel Xeon).", "r²SCAN single point (52 atoms, 80 k-points): 12 s on 16 vCPUs (AMD EPYC).", "r²SCAN single point with band energies, 3 runs (52 atoms, 18 k-points): from 6 s (bands at 8 k-points) to 42 s (bands at 72 k-points) on 16 vCPUs, summing to 61 s.", "r²SCAN+SOC single point with band energies (52 atoms, 18 k-points, with a search for the band edges over many further k-points): 2.6 min on 16 vCPUs (Intel Xeon).", "Together these used 89 vCPU-minutes.", "Of these, the runs added for a study of the band edges with spin–orbit coupling (methods run: r²SCAN, r²SCAN+SOC) used 64 vCPU-minutes.", "A calculation may also rest on runs that weren't added for it."]}}